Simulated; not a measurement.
{"formula": "BiZrO4", "space_group": "P-1", "property": "surface energy and band edges", "of": {"face": "(0 1 0)", "termination": "half a plane of O, with half a plane of O at 1.53 Å and Bi at 1.79 Å beneath it as cut"}, "method": {"name": "r²SCAN on a slab, with HSE06 for the band edges that are marked so", "program": "dft", "known_error": "In our tests on ten faces, ionisation energies were on average 0.4 eV off in HSE06 and 0.8 in r²SCAN, and up to 1.1 and 1.7 too low (MgO), and seven faces' affinities 0.3 and 0.4 eV off on average, and up to 0.9 and 1.2; the surface energy is untested."}, "notes": ["The band edges are the crystal's own, and leave out the face's states in the gap.", "The cut isn't flat, but goes round some atoms.", "The cut breaks 14.5 Bi–O (2.36 to 2.56 Å) and 9.6 Zr–O (2.26 to 2.38 Å) bonds per nm², for the two new faces together.", "The slab is bare and stoichiometric. A learned potential (PET-OMat) chose its cut and starting positions, from which r²SCAN relaxed it, with its middle held. A reconstruction may have been missed.", "The remaining notes are on the crystal's structure and ground state.", "The gap in r²SCAN is typically 20 to 30% too narrow, by our tests."], "caution": "Some of these results are doubtful; see the notes after them.", "structure": {"cell": {"a": 5.372, "b": 7.734, "c": 7.728, "alpha": 95.27, "beta": 88.66, "gamma": 94.99}, "sites": [["Bi", "2i", 0.2242, 0.3334, 0.1807], ["Bi", "2i", 0.2492, 0.8669, 0.1423], ["Zr", "2i", 0.2647, 0.3551, 0.6748], ["Zr", "2i", 0.3023, 0.8412, 0.6083], ["O", "2i", -0.0032, 0.0981, 0.2158], ["O", "2i", 0.0595, 0.7931, 0.4032], ["O", "2i", 0.1145, 0.3084, 0.9236], ["O", "2i", 0.1038, 0.5868, 0.6895], ["O", "2i", 0.4447, 0.1005, 0.6409], ["O", "2i", 0.4191, 0.3391, 0.426], ["O", "2i", 0.4048, 0.5802, 0.1799], ["O", "2i", 0.4972, 0.8377, 0.8648]], "relaxed_in": "r²SCAN", "starting_structure": "a calculated one from the Materials Project", "slab": {"atoms": 72, "thickness_A": 23.0, "surface_cell": {"a": 5.37, "b": 7.73, "gamma": 91.3}}}, "values": {"surface_energy_J_per_m2": 0.82, "ionisation_energy_eV": 5.78, "electron_affinity_eV": 4.31, "ionisation_energy_hse06_eV": 6.27, "electron_affinity_hse06_eV": 4.02, "gap_at_face_eV": 1.25, "empty_surface_states_below_conduction_bottom_eV": 0.22, "tensile_surface_stress_averaged_over_directions_N_per_m": 1.0, "outer_atoms_move_out_from_slab_middle_A": {"O": -1.83}}, "ground_state": {"method": "r²SCAN", "program": "dft", "energy_above_hull_meV_per_atom": 44, "magnetic_order": "none"}, "notes_on_the_results": {"notes": ["Relaxing forms new Zr–O bonds of 2.17 Å in place of severed ones.", "It moves O atoms by up to 2.4 Å, so the values are of a face that has rearranged, and may no longer end as it was cut.", "The surface stress isn't converged with thickness: a thinner slab gives 0.5 N/m.", "The values leave out spin–orbit coupling, which takes the crystal's gap from 1.47 to 1.47 eV, and can move both band edges.", "Another cut of this face gives 0.82 J/m².", "The remaining notes are on the crystal's structure and ground state.", "The crystal's relaxation moved far from the starting structure.", "Learned potentials relaxed some other structures of this formula and put them higher, and DFT didn't calculate them, so one may still be lower."]}, "run_times": {"this_property": ["The learned potential PET-OMat, first guess at the structure, which DFT may not use (24 atoms): 19 s on 4 vCPUs (AMD EPYC).", "The learned potential PET-OMat, screening and relaxations of candidate slabs, 3 runs (at most 128 atoms): from 1.8 min (1 face) to 9.7 min (16 faces) on 16 vCPUs, summing to 13 min.", "r²SCAN relaxation in a fixed cell, 2 runs (48 atoms, cell with vacuum): 71 s (6 k-points, 10 steps) and 2.4 min (9 k-points, 9 steps) on 4 vCPUs (Intel Xeon).", "r²SCAN single point, 5 runs: from 13 s (24 atoms, 48 k-points) to 29 s (48 atoms, 12 k-points, cell with vacuum) on 4 vCPUs, summing to 1.9 min.", "r²SCAN relaxation in a fixed cell, 6 runs (cell with vacuum): from 26 s (48 atoms, 9 k-points, 7 steps) to 55 s (72 atoms, 9 k-points, 10 steps) on 16 vCPUs (AMD EPYC), summing to 4.3 min.", "r²SCAN single point (72 atoms, 8 k-points, cell with vacuum): 3 s on one H100 GPU.", "r²SCAN single point (48 atoms, 6 k-points, cell with vacuum): 33 s on 4 vCPUs (Intel Xeon 6975P-C).", "r²SCAN single point, 8 runs (cell with vacuum): from 12 s (48 atoms, 6 k-points) to 30 s (72 atoms, 12 k-points) on 16 vCPUs (AMD EPYC), summing to 2.7 min.", "r²SCAN single point with band energies, 4 runs (72 atoms, cell with vacuum): from 59 s (12 k-points, bands at 29 k-points) to 69 s (8 k-points, bands at 22 k-points) on 16 vCPUs (AMD EPYC), summing to 4.2 min.", "r²SCAN single point with band energies, 2 runs (24 atoms, bands at 1 k-point): 55 s (24 k-points) and 83 s (48 k-points) on 4 vCPUs (AMD EPYC 7R43).", "HSE06 single point with band energies (24 atoms, 48 k-points, bands at 3 k-points): 33 s on 32 vCPUs (AMD EPYC).", "HSE06 single point, 4 runs (48 atoms, 6 k-points, cell with vacuum): 74 to 91 s each on 16 vCPUs (AMD EPYC), summing to 5.5 min.", "Together these used 8.9 vCPU-hours and 3 s of an H100.", "These runs were for 4 cuts of its faces together."]}}